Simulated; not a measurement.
{"material": "amorphous SiO₂/largely crystalline HfO₂ with an oxide layer of 50% Nb and 50% Sc", "family": "dipole layers between amorphous silica and largely crystalline hafnia", "design": {"dopant": "Sc", "codopant": "Nb", "share": 50}, "added_cations_1e14_per_cm2": {"Nb": 3.63, "Sc": 3.63}, "method": "Learned potentials made this structure. NEP89 quenched the two films, and PET-MAD relaxed them, and then, with every mass set to 25 u, melted the middle of the stack at 5000 K, held it at 3200 K for 4.5 ps, cooled it to 1400 K in 9 ps and then to 100 K, and relaxed it. r²SCAN at 500 eV (PAW, Γ point, dipole correction) then relaxed it for up to 12 steps, towards 0.12 eV/Å. Atoms tagged 0 stayed where the potentials put them, and those tagged 2 moved as one body. The undoped stacks' and crystalline oxides' values were calculated beforehand in the DFT code, with the same PAW files. A threshold shift is the vacuum step of a blank, which is the same stack with a layer of HfO₂, less this stack's.", "check_against_measurements": "This method missed its check: for six elements, differences between mean shifts were 0.32 V off, where 0.25 was allowed and predicting no change gives 0.44. That supports a large change's direction, and not its size. The other quantities are unchecked. No measured shift was compared for Nb. Measured with Sc alone, in other stacks: −0.05 V for a whole film of its oxide, with fixed charge taken out (Adachi et al., ECS Transactions 11(4), 157, 2007).", "limits": "There is no silicon channel, gate metal or fixed charge, and the layer was put at the interface by hand. The potentials have no explicit long-range electrostatics. PET-MAD's energies favour large dipoles more than r²SCAN's do, so it probably exaggerates differences between layers. The slab's free faces can set its gap. The melt's height is fixed by an assumed volume for each oxide, which the added thickness mostly repeats.", "note": "This is one small glass. Its step scatters from glass to glass by 0.6 to 1.2 V, depending on the layer, so only the mean of many is a prediction. A state's shares are as the DFT code divides it among the atoms, and another division would give other shares.", "zero_of_the_shifts": "The blank only adds HfO₂ to HfO₂, which should shift nothing, yet its vacuum step lies 0.26 ± 0.05 V from that of the stack with no layer, for an unknown cause. So the zero of these shifts is unsure by about that much, and those from the blank were mostly more negative than the measured ones. This layer's mean shift is negative from the blank and positive from the stack with no layer, so the calculation doesn't show which way it moves a threshold.", "threshold_shift_of_all_cells_V": {"mean": -0.1, "standard_error": 0.065, "cells": 128, "mean_from_the_stack_with_no_layer": 0.164}, "r2SCAN": {"vacuum_step_hafnia_less_silica_eV": -1.094, "slab_gap_eV": 3.362, "highest_filled_state_shares": {"O": 0.95, "Si": 0.0, "Hf": 0.05, "Nb": 0.0, "Sc": 0.0}, "lowest_empty_state_shares": {"O": 0.33, "Si": 0.01, "Hf": 0.05, "Nb": 0.61, "Sc": 0.01}, "threshold_shift_V": -0.323, "largest_force_left_eV_per_angstrom": 0.497, "dopants": {"Nb": {"effective_coordination_number": 5.4, "oxygen_bond_angstrom": 1.964, "share_of_its_oxygens_on_Si": 0.29, "share_of_its_oxygens_on_Hf": 0.67}, "Sc": {"effective_coordination_number": 4.7, "oxygen_bond_angstrom": 2.073, "share_of_its_oxygens_on_Si": 0.39, "share_of_its_oxygens_on_Hf": 0.72}}, "Si_O_Si_bridges": 42, "oxygens_on_one_Si": 12, "O_O_bonds": 0}, "structure_from_the_learned_potentials": {"cell_angstrom": [10.5, 10.5, 29.0], "elements": "O O O O O O Si O O O O O Si Si O O Si O O Si O O Si Si O O O Si O Si Si O O O O O Si O O O Si O O Si Si Si O Si Si Si Si Si O O Si Si O O O O O Si O O Si O O O O O O O Hf O Hf Hf O Hf Hf Hf O Hf O O O O O O O Hf Hf O Hf Hf O O O O Hf O O O Hf O O O O Hf O O O O O Hf O O O Hf Hf Hf O Hf O O O Hf Hf O O O O O O O O O O Hf Hf O O O Hf O Nb O Nb O Sc O Sc O Sc O O Nb O Nb O O O O O O O Sc O O", "tags": "110111010000111101000011111101010110011010100010111110011111100110000001211121212222122121212111212211212112111221112111122221221122122221211122111111111111111111111111", "positions_angstrom": [[7.962, 2.202, 14.336], [3.444, 6.555, 18.579], [5.738, 10.232, 6.134], [5.291, 5.796, 13.626], [2.977, 6.758, 12.864], [5.029, 1.958, 9.873], [6.43, 6.566, 7.362], [0.652, 6.416, 11.768], [1.25, 0.537, 7.247], [0.655, 1.933, 5.126], [3.642, 8.702, 6.572], [6.142, 5.999, 8.884], [6.73, 2.039, 13.26], [5.177, 6.916, 9.81], [10.054, 1.378, 8.945], [6.625, 0.082, 10.793], [0.728, 7.141, 7.763], [2.322, 2.014, 9.178], [9.621, 7.134, 5.216], [8.644, 1.46, 8.101], [10.139, 5.967, 7.52], [3.02, 0.403, 5.454], [4.179, 5.736, 12.501], [3.944, 3.051, 13.381], [5.803, 8.315, 10.254], [6.778, 8.36, 12.594], [8.908, 7.454, 11.152], [1.439, 6.358, 13.167], [0.461, 9.756, 5.021], [5.976, 9.278, 11.513], [0.999, 1.764, 8.283], [4.745, 6.037, 11.04], [2.16, 6.698, 7.111], [0.665, 7.396, 9.374], [7.682, 4.68, 15.528], [4.944, 6.432, 6.648], [1.363, 0.512, 5.63], [7.603, 2.164, 9.177], [0.282, 6.938, 18.243], [7.773, 0.113, 7.875], [3.694, 1.146, 9.385], [8.379, 9.39, 5.704], [7.031, 2.41, 11.714], [7.14, 9.61, 6.762], [4.124, 10.233, 6.511], [3.674, 7.267, 7.283], [6.238, 0.565, 13.507], [10.28, 2.947, 6.111], [0.045, 7.612, 10.859], [8.301, 7.779, 12.643], [3.368, 0.1, 12.187], [9.543, 2.571, 14.001], [8.431, 6.546, 13.695], [0.056, 8.493, 7.167], [9.87, 8.713, 5.715], [6.581, 1.651, 10.331], [3.67, 1.598, 12.764], [0.447, 9.07, 11.44], [3.607, 4.199, 12.329], [9.057, 9.092, 13.178], [0.138, 9.816, 15.015], [9.252, 5.818, 6.164], [8.962, 2.128, 6.649], [2.12, 10.141, 13.056], [8.888, 5.271, 14.589], [9.746, 4.379, 5.52], [3.961, 7.389, 8.878], [6.796, 8.162, 7.425], [7.65, 5.815, 6.57], [4.055, 0.388, 8.005], [0.745, 3.134, 7.427], [3.261, 0.13, 10.575], [5.245, 6.625, 22.449], [8.754, 2.041, 20.298], [0.385, 0.777, 16.583], [8.838, 5.888, 18.256], [5.244, 2.741, 23.922], [0.144, 8.387, 19.728], [3.495, 4.037, 23.552], [3.441, 8.171, 19.889], [1.745, 2.742, 23.924], [6.996, 9.288, 23.55], [10.495, 0.258, 22.164], [6.995, 2.788, 21.968], [5.653, 3.138, 16.44], [5.247, 7.994, 23.92], [5.245, 10.434, 23.974], [5.049, 0.457, 16.391], [3.493, 2.787, 21.967], [3.376, 2.761, 19.831], [3.495, 9.288, 23.55], [0.362, 1.793, 18.205], [6.993, 4.037, 23.552], [1.706, 5.434, 18.705], [4.842, 5.98, 16.602], [4.116, 8.864, 17.972], [3.495, 0.26, 22.16], [3.669, 1.244, 18.421], [8.743, 6.624, 22.45], [10.498, 8.038, 21.963], [2.187, 1.295, 15.958], [6.667, 1.503, 18.319], [10.495, 9.285, 23.551], [1.767, 1.617, 20.408], [3.496, 5.51, 22.163], [10.32, 4.481, 18.661], [5.248, 1.512, 20.332], [1.744, 6.624, 22.448], [8.733, 0.894, 16.68], [6.634, 9.368, 18.173], [10.467, 9.41, 17.524], [8.745, 7.993, 23.921], [8.744, 10.434, 23.979], [6.897, 2.807, 19.84], [1.4, 4.884, 13.794], [8.98, 7.502, 16.73], [10.496, 2.785, 21.97], [6.979, 8.118, 19.836], [0.14, 2.778, 19.837], [3.793, 2.184, 16.595], [8.77, 6.678, 20.169], [5.246, 1.374, 22.449], [3.496, 8.037, 21.965], [1.745, 5.183, 23.975], [5.244, 5.184, 23.976], [5.676, 9.775, 14.904], [1.745, 1.374, 22.451], [8.746, 2.743, 23.925], [7.679, 4.052, 18.363], [5.139, 3.965, 19.676], [8.741, 5.183, 23.978], [6.994, 5.51, 22.162], [5.289, 6.857, 20.319], [6.998, 8.038, 21.964], [1.744, 7.992, 23.919], [6.997, 0.262, 22.162], [1.746, 10.433, 23.977], [8.398, 9.485, 17.208], [10.494, 4.038, 23.554], [1.988, 8.519, 16.429], [5.186, 9.446, 20.16], [1.688, 6.831, 20.332], [8.747, 1.375, 22.453], [10.493, 5.51, 22.164], [0.19, 10.032, 13.169], [0.758, 7.42, 14.226], [5.26, 0.153, 18.658], [6.972, 6.716, 18.357], [5.311, 5.614, 18.603], [2.873, 3.698, 17.796], [5.673, 4.803, 15.237], [1.921, 6.059, 16.498], [1.395, 4.232, 15.546], [9.347, 4.11, 13.506], [10.084, 5.522, 15.712], [0.386, 7.567, 16.148], [4.61, 9.556, 12.41], [3.603, 7.552, 16.656], [7.321, 9.184, 15.553], [3.378, 3.429, 14.873], [10.135, 1.398, 13.029], [1.874, 4.109, 20.166], [10.399, 2.631, 15.381], [5.57, 3.092, 13.723], [4.404, 8.25, 15.17], [7.553, 2.649, 16.714], [1.842, 9.329, 19.751], [8.752, 9.152, 19.454]]}, "structure_after_r2SCAN": {"cell_angstrom": [10.5, 10.5, 29.0], "elements": "O O O O O O Si O O O O O Si Si O O Si O O Si O O Si Si O O O Si O Si Si O O O O O Si O O O Si O O Si Si Si O Si Si Si Si Si O O Si Si O O O O O Si O O Si O O O O O O O Hf O Hf Hf O Hf Hf Hf O Hf O O O O O O O Hf Hf O Hf Hf O O O O Hf O O O Hf O O O O Hf O O O O O Hf O O O Hf Hf Hf O Hf O O O Hf Hf O O O O O O O O O O Hf Hf O O O Hf O Nb O Nb O Sc O Sc O Sc O O Nb O Nb O O O O O O O Sc O O", "tags": "110111010000111101000011111101010110011010100010111110011111100110000001211121212222122121212111212211212112111221112111122221221122122221211122111111111111111111111111", "positions_angstrom": [[8.301, 2.273, 14.199], [3.869, 6.476, 18.586], [5.738, 10.232, 6.134], [5.831, 5.731, 13.514], [3.392, 6.63, 13.327], [5.076, 2.052, 9.804], [6.43, 6.566, 7.362], [1.283, 6.783, 11.819], [1.25, 0.537, 7.247], [0.655, 1.933, 5.126], [3.642, 8.702, 6.572], [6.142, 5.999, 8.884], [7.056, 2.015, 13.175], [5.201, 6.962, 9.809], [10.053, 1.368, 8.944], [6.703, 0.133, 10.694], [0.728, 7.141, 7.763], [2.326, 1.976, 9.196], [9.621, 7.134, 5.216], [8.644, 1.46, 8.101], [10.139, 5.967, 7.52], [3.02, 0.403, 5.454], [4.539, 5.728, 12.602], [4.305, 3.04, 13.422], [5.952, 8.31, 10.251], [7.114, 8.443, 12.557], [9.301, 7.358, 11.334], [1.796, 6.378, 13.294], [0.461, 9.756, 5.021], [6.209, 9.298, 11.484], [0.999, 1.764, 8.283], [4.705, 6.203, 11.09], [2.16, 6.698, 7.111], [0.769, 7.33, 9.36], [8.036, 4.774, 15.673], [4.944, 6.432, 6.648], [1.363, 0.512, 5.63], [7.613, 2.229, 9.103], [0.712, 6.776, 18.296], [7.773, 0.113, 7.875], [3.754, 1.188, 9.366], [8.379, 9.39, 5.704], [7.141, 2.467, 11.623], [7.14, 9.61, 6.762], [4.124, 10.233, 6.511], [3.674, 7.267, 7.283], [6.695, 0.499, 13.373], [10.28, 2.947, 6.111], [0.354, 7.72, 10.87], [8.654, 7.879, 12.74], [3.638, 0.108, 12.184], [9.832, 2.778, 13.833], [8.757, 6.757, 13.924], [0.056, 8.493, 7.167], [9.87, 8.713, 5.715], [6.618, 1.714, 10.271], [3.94, 1.577, 12.851], [0.55, 9.312, 11.098], [4.008, 4.182, 12.35], [9.397, 9.259, 13.108], [0.55, 10.474, 14.548], [9.252, 5.818, 6.164], [8.962, 2.128, 6.649], [2.312, 10.082, 12.847], [9.206, 5.405, 14.721], [9.746, 4.379, 5.52], [3.961, 7.389, 8.878], [6.796, 8.162, 7.425], [7.65, 5.815, 6.57], [4.055, 0.388, 8.005], [0.745, 3.134, 7.427], [3.52, 0.165, 10.58], [5.73, 6.376, 22.483], [9.241, 1.77, 20.336], [0.707, 0.844, 16.392], [9.291, 5.615, 18.077], [5.729, 2.492, 23.956], [0.528, 8.041, 19.926], [3.979, 3.788, 23.586], [3.862, 8.019, 19.934], [2.23, 2.493, 23.959], [7.48, 9.039, 23.584], [10.98, 0.009, 22.198], [7.479, 2.538, 22.002], [6.075, 3.138, 16.497], [5.732, 7.744, 23.954], [5.729, 10.184, 24.008], [5.402, 0.428, 16.177], [3.977, 2.537, 22.002], [3.873, 2.572, 19.871], [3.979, 9.038, 23.584], [0.797, 1.632, 18.19], [7.477, 3.788, 23.586], [2.183, 5.234, 18.746], [5.248, 5.876, 16.619], [4.496, 8.818, 18.004], [3.979, 0.01, 22.194], [4.177, 1.11, 18.393], [9.227, 6.374, 22.484], [10.983, 7.789, 21.998], [2.447, 1.796, 15.939], [7.088, 1.247, 18.282], [10.98, 9.036, 23.585], [2.264, 1.397, 20.421], [3.98, 5.261, 22.197], [10.808, 4.317, 18.698], [5.736, 1.268, 20.358], [2.229, 6.374, 22.482], [9.133, 0.847, 16.656], [7.06, 9.083, 18.236], [10.864, 9.308, 16.932], [9.23, 7.743, 23.955], [9.229, 10.185, 24.013], [7.397, 2.525, 19.836], [1.61, 4.838, 13.748], [9.326, 7.37, 16.818], [10.98, 2.536, 22.004], [7.499, 7.801, 19.847], [0.624, 2.553, 19.847], [4.284, 2.142, 16.629], [9.25, 6.53, 20.228], [5.73, 1.125, 22.484], [3.98, 7.788, 22.0], [2.229, 4.934, 24.009], [5.729, 4.934, 24.011], [6.097, 9.71, 14.784], [2.229, 1.124, 22.486], [9.231, 2.494, 23.959], [8.245, 3.729, 18.35], [5.7, 3.746, 19.762], [9.226, 4.934, 24.012], [7.478, 5.26, 22.196], [5.745, 6.662, 20.327], [7.483, 7.789, 21.999], [2.229, 7.743, 23.953], [7.482, 0.012, 22.196], [2.23, 10.184, 24.012], [8.803, 9.391, 17.184], [10.978, 3.788, 23.588], [2.462, 8.36, 16.272], [5.596, 9.259, 20.23], [2.17, 6.574, 20.394], [9.231, 1.126, 22.487], [10.977, 5.261, 22.198], [0.394, 10.409, 12.763], [0.99, 7.323, 14.38], [5.688, -0.1, 18.716], [7.431, 6.344, 18.437], [5.666, 5.369, 18.62], [3.557, 3.654, 17.989], [6.046, 4.764, 15.212], [2.339, 5.862, 16.545], [1.806, 4.058, 15.465], [9.559, 4.348, 13.514], [10.428, 5.417, 15.884], [0.8, 7.394, 16.28], [4.878, 9.559, 12.443], [4.042, 7.446, 16.671], [7.726, 9.187, 15.539], [3.855, 3.57, 14.904], [10.39, 1.81, 12.637], [2.333, 3.89, 20.206], [10.643, 2.692, 15.237], [5.911, 2.99, 13.783], [4.952, 8.131, 15.25], [7.945, 2.511, 16.702], [2.184, 9.056, 19.74], [9.308, 8.951, 19.329]]}, "run_times": ["melt and quench of 2 cells with the learned potential PET-MAD, 64 runs (168 atoms): 2,104 to 5,550 s each on 4 vCPUs (AMD EPYC, Intel Xeon).", "r²SCAN relaxation, 128 runs (168 atoms): 101 to 1,248 s each on 16 vCPUs (AMD EPYC, Intel Xeon).", "HSE06 single point, 4 runs (168 atoms): 422 to 907 s each on 16 vCPUs (AMD EPYC, Intel Xeon)."]}